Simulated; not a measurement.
{"formula": "CuNiCr2O8", "space_group": "C2/m", "property": "electronic permittivity and Born charges", "method": {"name": "HSE06 perturbation theory, with the ions held, on the structure from r²SCAN+U (U = 2.4 eV on Ni and 1 eV on Cr), in its magnetic order", "program": "dft", "known_error": "In our tests of HSE06 on 15 magnetic insulators, beside four in which it gave no value or didn't finish, the electronic permittivity was typically 6% from the measured one, and no crystal's mean error was much over 10%, except in two compounds of Eu, whose values were 20 and 51% too high."}, "notes": ["The indices and the reflectance, at normal incidence, hold well below the gap and above the vibrations, and the polarisability is by Clausius and Mossotti's relation. A single permittivity is a mean over directions, and the single index and the reflectance follow from the mean electronic permittivity. The principal indices are listed lowest first, and the birefringence is their spread.", "Tensors have x along a and y in the plane of a and b, and a Born tensor is that of the atom at its site's listed position, with a row for each direction of the field. An element's sites are numbered in the structure's order.", "The remaining notes are on the crystal's structure and ground state.", "r²SCAN binds monovalent Cu in oxides too weakly against divalent Cu and the metal, by about 0.1 eV for each Cu atom in our test against measurement. So it makes Cu₂O unstable against CuO and Cu, though the real one is stable.", "r²SCAN+U can choose the wrong magnetic order, or give one to a crystal that really has none."], "caution": "Some of these results are doubtful; see the notes after them.", "values": {"electronic_permittivity": 4.63, "refractive_index": 2.15, "principal_refractive_indices": [2.041, 2.179, 2.228], "birefringence": 0.188, "reflectance_below_the_gap": 0.133, "electronic_polarisability_Å3_per_formula_unit": 18.3, "electronic_permittivity_tensor": [[4.73, 0, 0.09], [0, 4.97, 0], [0.09, 0, 4.18]], "born_charges_e": [{"site": "Cu", "mean": 2.64, "tensor": [[2.82, 0, -0.81], [0, 2.82, 0], [0.94, 0, 2.28]]}, {"site": "Ni", "mean": 2.43, "tensor": [[2.27, 0, 1.05], [0, 2.89, 0], [-0.62, 0, 2.11]]}, {"site": "Cr", "mean": 3.86, "tensor": [[3.99, 0, 0.31], [0, 4.27, 0], [0.13, 0, 3.32]]}, {"site": "O1", "mean": -1.46, "tensor": [[-2.0, 0, -1.3], [0, -0.43, 0], [-1.52, 0, -1.94]]}, {"site": "O2", "mean": -1.25, "tensor": [[-1.64, 0, 1.0], [0, -0.41, 0], [1.27, 0, -1.7]]}, {"site": "O3", "mean": -1.84, "tensor": [[-1.45, -1.46, -0.06], [-1.44, -3.14, -0.06], [-0.02, -0.05, -0.94]]}]}, "structure": {"cell": {"a": 8.11, "b": 5.484, "c": 6.305, "beta": 92.02}, "sites": [["Cu", "2a", 0, 0, 0], ["Ni", "2c", 0, 0, 0.5], ["Cr", "4i", 0.3539, 0, 0.2566], ["O", "4i", 0.2321, 0, 0.0447], ["O", "4i", 0.2439, 0, 0.4636], ["O", "8j", 0.0282, 0.2486, 0.7424]], "relaxed_in": "r²SCAN+U (U = 2.4 eV on Ni and 1 eV on Cr)", "starting_structure": "a calculated one, made by putting other elements into a structure from the Materials Project or the Crystallography Open Database and relaxing it with the learned potential PET-OMat"}, "ground_state": {"method": "r²SCAN+U", "program": "dft", "energy_above_hull_meV_per_atom": 2, "magnetic_order": "antiferromagnetic", "kind_of_order_is_decided_in_this_method": false}, "notes_on_the_results": {"notes": ["Where the gap without exact exchange is narrow or closed, as it is here, HSE06's electronic permittivity can be far off.", "The structure's stability wasn't tested in HSE06. In r²SCAN+U a vibration at Γ is imaginary, at 93i cm⁻¹.", "The remaining notes are on the crystal's structure and ground state.", "The magnetic order is undecided, since the lowest states are too close to rank with confidence.", "The gap depends on the order: in r²SCAN+U and on the same k-points, another state, with a net moment of 1.0 μB per formula unit, has a gap that is 0.10 eV narrower.", "The crystal has moments on Cu, which has no U, and in our tests on such compounds the gap in r²SCAN+U was typically a third of HSE06's."]}, "run_times": {"this_property": ["HSE06 single point (24 atoms, 36 k-points, spin-polarised): 48 s on 16 vCPUs (AMD EPYC).", "HSE06 DFPT permittivity and Born charges with their ground state (24 atoms, 36 k-points, further k-points of its own for the field's response, spin-polarised): 6.9 min on 32 vCPUs (AMD EPYC).", "Together these used 3.9 vCPU-hours."]}}